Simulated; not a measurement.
{"formula": "Y3CuGa3Sn2", "space_group": "P-62m", "property": "electric field gradients and quadrupole couplings", "method": {"name": "r²SCAN", "program": "dft", "known_error": "In our tests on 74 crystals, 83 quadrupole couplings of various elements lay typically 10% from the measured ones, and within 25% four times in five, though small ones can be far off."}, "notes": ["The gradients are for atoms at rest. Vzz is the tensor's principal value of largest size. A coupling is the size of eQVzz/h, for the isotope's tabulated quadrupole moment Q (Stone, IAEA, INDC(NDS)-0833, 2021).", "Spin–orbit coupling is left out, which can move the gradients at and beside Sn. In our tests it moved some heavy elements' by next to nothing, and Bi's in Bi₂Se₃ by over half."], "caution": "Some of these results are doubtful; see the notes after them.", "structure": {"cell": {"a": 7.325, "c": 4.233}, "sites": [["Y", "3f", 0.3789, 0, 0], ["Cu", "1a", 0, 0, 0], ["Ga", "3g", 0.7768, 0, 0.5], ["Sn", "2d", "1/3", "2/3", 0.5]], "relaxed_in": "r²SCAN", "starting_structure": "a calculated one from the Alexandria database"}, "values": {"sites": {"Y": {"Vzz_1e21_V_per_m2": 1.88, "asymmetry": 0.44}, "Cu": {"Vzz_1e21_V_per_m2": -2.49, "asymmetry": 0.0, "Vzz_axis": "along c", "isotope": "63Cu", "quadrupole_coupling_size_MHz": 13.2, "highest_NQR_line_MHz": 6.62}, "Ga": {"Vzz_1e21_V_per_m2": -5.17, "asymmetry": 0.9, "isotope": "69Ga", "quadrupole_coupling_size_MHz": 21.4, "highest_NQR_line_MHz": 12.0}, "Sn": {"Vzz_1e21_V_per_m2": -16.9, "asymmetry": 0.0}}}, "ground_state": {"method": "r²SCAN", "program": "dft", "energy_above_hull_meV_per_atom": 109, "magnetic_order": "none"}, "notes_on_the_results": {"notes": ["By Löwdin's projections, Cu's d orbitals hold 9.68 electrons, and dxy + dx²−y² − (dxz + dyz)/2 − dz² is 0.00, with z along the axis of Vzz. These counts move charge from anions to cations, so they compare only between sites with like neighbours, and to about 0.03 electron. A positive imbalance makes Vzz more positive, but uneven p orbitals, which aren't counted, often outweigh it.", "At Y, Ga and Sn, a coarser mesh of k-points may change the gradient by up to a quarter, or by 0.04 × 10²¹ V/m² where it is small.", "Where the asymmetry is near 1, Vzz's sign and axis say little."]}, "run_times": {"this_property": ["r²SCAN single point with electric field gradients (9 atoms, 2,299 k-points): 19 s on 16 vCPUs (AMD EPYC).", "r²SCAN single point with electric field gradients (9 atoms, 1,215 k-points): 43 s on 4 vCPUs (AMD EPYC).", "r²SCAN single point (9 atoms, 588 k-points): 40 s on 4 vCPUs (AMD EPYC).", "Together these used 11 vCPU-minutes."]}}